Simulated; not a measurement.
{"material": "amorphous SiO₂/largely crystalline HfO₂ with an oxide layer of 50% Sm and 50% Te", "family": "dipole layers between amorphous silica and largely crystalline hafnia", "design": {"dopant": "Sm", "codopant": "Te", "share": 50}, "added_cations_1e14_per_cm2": {"Sm": 3.63, "Te": 3.63}, "method": "Learned potentials made this structure. NEP89 quenched the two films, and PET-MAD relaxed them, and then, with every mass set to 25 u, melted the middle of the stack at 5000 K, held it at 3200 K for 4.5 ps, cooled it to 1400 K in 9 ps and then to 100 K, and relaxed it. r²SCAN in our DFT code at 500 eV (PAW, Γ point, dipole correction) then relaxed it for up to 12 steps, towards 0.12 eV/Å. Atoms tagged 0 stayed where the potentials put them, and those tagged 2 moved as one body. The undoped stacks' and crystalline oxides' values were calculated beforehand in our DFT code, with the same PAW files. A threshold shift is the vacuum step of a blank, which is the same stack with a layer of HfO₂, less this stack's. The learned potential is poor for open 4f shells, so it melted Y in place of Sm, and only the DFT relaxation tells the two apart. There Sm is trivalent, with its 4f electrons held in the core, so their levels are left out of the gap.", "check_against_measurements": "This method missed its check: for six elements, differences between mean shifts were 0.32 V off, where 0.25 was allowed and predicting no change gives 0.44. That supports a large change's direction, and not its size. The other quantities are unchecked. No measured shift was compared for Sm. No measured shift was compared for Te.", "limits": "There is no silicon channel, gate metal or fixed charge, and the layer was put at the interface by hand. The potentials have no explicit long-range electrostatics. PET-MAD's energies favour large dipoles more than r²SCAN's do, so it probably exaggerates differences between layers. The slab's free faces can set its gap. The melt's height is fixed by an assumed volume for each oxide, which the added thickness mostly repeats.", "note": "This is one small glass. Its step scatters from glass to glass by 0.6 to 1.2 V, depending on the layer, so only the mean of many is a prediction. A state's shares are as our DFT code divides it among the atoms, and another division would give other shares.", "caution": "Some of these results are doubtful; see the notes after them.", "zero_of_the_shifts": "The blank only adds HfO₂ to HfO₂, which should shift nothing, yet its vacuum step lies 0.26 ± 0.05 V from that of the stack with no layer, for an unknown cause. So the zero of these shifts is unsure by about that much, and those from the blank were mostly more negative than the measured ones.", "threshold_shift_of_all_cells_V": {"mean": -0.492, "standard_error": 0.078, "cells": 128, "mean_from_the_stack_with_no_layer": -0.228}, "r2SCAN": {"vacuum_step_hafnia_less_silica_eV": -0.484, "slab_gap_eV": 3.723, "highest_filled_state_shares": {"Si": 0.0, "O": 0.96, "Hf": 0.04, "Te": 0.0, "Sm": 0.0}, "lowest_empty_state_shares": {"Si": 0.01, "O": 0.47, "Hf": 0.06, "Te": 0.44, "Sm": 0.01}, "threshold_shift_V": -0.137, "largest_force_left_eV_per_angstrom": 0.101, "dopants": {"Sm": {"effective_coordination_number": 5.82, "oxygen_bond_angstrom": 2.336, "share_of_its_oxygens_on_Si": 0.32, "share_of_its_oxygens_on_Hf": 0.55}, "Te": {"effective_coordination_number": 3.37, "oxygen_bond_angstrom": 1.944, "share_of_its_oxygens_on_Si": 0.15, "share_of_its_oxygens_on_Hf": 0.54}}, "Si_O_Si_bridges": 43, "oxygens_on_one_Si": 10, "O_O_bonds": 0}, "structure_from_the_learned_potentials": {"cell_angstrom": [10.5, 10.5, 30.0], "elements": "Si O O Si Si O O O O Si O O O Si O Si O Si O O O O Si O Si Si Si Si O O Si O O O Si Si Si Si O O O O Si O O O Si O O O O O O O O Si O O O O O O O O O Si O Si O Si O Si O O O Hf O O Hf O Hf Hf Hf O O Hf Hf O Hf O O O Hf O Hf O O O O O Hf Hf O O Hf O Hf O O O O O O Hf Hf O O Hf O O O O O Hf O Hf O O O Hf O Hf O O O Hf Hf O O Hf O O O O Te O O O O O O Te O O Sm Te O O Sm O Sm Sm O O O Te", "tags": "0111101011101010110111000111001100110100100001010011111111011110001000012122112121212112222112111121222122111121111221221211222222122112121121211111111111111111111111", "positions_angstrom": [[6.169, 8.598, 8.584], [9.438, 1.407, 12.821], [9.687, 3.154, 9.883], [9.778, 0.266, 11.712], [7.462, 6.118, 11.865], [3.147, 6.063, 6.825], [1.823, 7.264, 11.546], [7.966, 6.501, 6.082], [5.258, 8.295, 9.906], [7.525, 8.937, 12.933], [4.778, 3.613, 13.919], [3.481, 0.656, 8.245], [6.06, 5.502, 12.368], [1.668, 5.991, 7.515], [6.2, 9.387, 12.088], [1.436, 3.488, 6.216], [2.686, 0.097, 13.762], [10.126, 2.666, 13.616], [7.749, 8.847, 8.776], [2.01, 10.124, 17.301], [4.997, 1.303, 10.244], [0.905, 0.006, 11.736], [9.06, 3.06, 6.562], [9.16, 4.525, 7.206], [2.323, 1.757, 8.433], [9.842, 4.239, 11.09], [4.762, 4.544, 12.614], [0.898, 6.888, 10.293], [2.502, 4.258, 5.203], [5.231, 5.897, 5.425], [8.708, 7.745, 9.538], [8.447, 4.845, 11.702], [0.892, 1.212, 8.954], [1.892, 6.64, 8.995], [4.832, 8.842, 11.374], [4.849, 1.064, 17.274], [6.396, 6.218, 6.569], [2.459, 0.222, 12.182], [6.425, 4.864, 7.506], [9.197, 1.808, 7.595], [7.767, 7.293, 12.983], [5.918, 7.503, 7.425], [6.14, 3.351, 6.929], [2.119, 2.193, 6.88], [5.834, 2.175, 7.999], [2.92, 2.819, 9.512], [3.899, 4.96, 5.853], [3.524, 9.834, 11.323], [10.445, 3.09, 5.622], [4.702, 3.563, 6.18], [2.438, 7.399, 14.132], [2.966, 1.801, 11.953], [0.197, 5.462, 10.523], [0.09, 3.663, 12.401], [4.33, 7.642, 12.304], [3.903, 2.407, 10.746], [4.697, 3.686, 11.243], [9.284, 0.65, 10.191], [7.493, 2.953, 6.047], [3.343, 5.356, 12.704], [7.641, 6.965, 10.493], [10.187, 8.035, 10.214], [0.2, 0.54, 18.805], [9.209, 6.753, 8.413], [0.376, 6.528, 6.595], [5.028, 0.92, 8.664], [8.846, 9.524, 12.197], [9.854, 1.72, 9.078], [5.696, 10.062, 8.164], [9.309, 6.097, 6.965], [1.32, 4.409, 7.576], [2.925, 6.93, 12.696], [7.429, 10.072, 22.979], [5.555, 0.895, 20.917], [2.175, 2.337, 24.745], [5.679, 3.708, 23.269], [3.912, 0.947, 15.98], [7.387, 6.914, 16.281], [3.931, 6.292, 24.372], [2.198, 0.929, 20.556], [2.178, 3.707, 23.272], [5.713, 9.928, 19.554], [9.178, 8.959, 23.272], [5.721, 3.404, 21.082], [5.681, 5.147, 24.796], [9.019, 9.927, 19.489], [0.478, 7.217, 20.653], [7.427, 7.547, 22.788], [0.431, 6.294, 24.372], [0.426, 7.546, 22.788], [9.178, 7.588, 24.745], [2.113, 8.686, 21.135], [2.218, 9.875, 19.323], [5.68, 10.397, 24.795], [0.242, 7.406, 17.201], [5.693, 8.649, 21.173], [7.643, 5.868, 19.044], [8.581, 1.476, 16.782], [2.176, 7.587, 24.747], [9.3, 9.275, 17.436], [2.178, 8.958, 23.273], [7.43, 6.293, 24.371], [3.923, 7.546, 22.789], [5.511, 6.184, 20.457], [0.429, 1.044, 24.37], [0.428, 10.071, 22.982], [0.459, 2.112, 20.636], [9.245, 6.114, 20.985], [7.306, 8.577, 19.149], [0.331, 3.39, 19.078], [0.425, 2.295, 22.786], [7.325, 9.396, 14.477], [5.796, 2.397, 17.193], [7.382, 7.154, 20.589], [9.182, 4.645, 19.536], [9.178, 10.397, 24.795], [3.922, 2.295, 22.786], [7.421, 2.046, 20.71], [0.43, 4.823, 22.982], [2.179, 10.396, 24.796], [9.277, 0.923, 20.894], [5.676, 2.338, 24.741], [2.3, 6.2, 20.35], [3.927, 7.345, 20.726], [2.181, 5.145, 24.797], [3.929, 1.044, 24.37], [9.176, 2.338, 24.741], [3.929, 4.822, 22.982], [5.676, 7.588, 24.744], [9.179, 3.709, 23.27], [7.69, 3.278, 19.173], [7.429, 1.045, 24.368], [3.928, 10.071, 22.982], [9.229, 8.639, 21.034], [9.233, 3.436, 21.19], [5.678, 8.959, 23.271], [3.926, 2.235, 20.647], [7.424, 2.298, 22.785], [2.665, 4.128, 16.265], [6.555, 8.707, 16.158], [9.18, 5.147, 24.795], [3.935, 8.742, 19.23], [7.43, 4.824, 22.98], [0.66, 8.47, 19.034], [0.124, 0.078, 16.767], [4.38, 5.724, 17.695], [0.576, 8.859, 15.754], [5.847, 10.226, 17.33], [2.125, 6.788, 16.901], [4.794, 8.201, 15.716], [4.141, 0.835, 18.757], [8.252, 5.552, 15.274], [7.459, 4.244, 16.482], [0.125, 6.03, 18.798], [2.864, 9.169, 15.374], [3.567, 5.79, 16.006], [3.88, 3.478, 19.127], [0.907, 2.282, 14.469], [5.86, 4.496, 18.876], [7.402, 0.568, 19.294], [3.03, 2.404, 14.598], [2.13, 4.642, 18.744], [8.943, 3.339, 14.554], [2.139, 3.389, 21.155], [9.866, 5.918, 16.136], [7.384, 2.384, 15.765]]}, "structure_after_r2SCAN": {"cell_angstrom": [10.5, 10.5, 30.0], "elements": "Si O O Si Si O O O O Si O O O Si O Si O Si O O O O Si O Si Si Si Si O O Si O O O Si Si Si Si O O O O Si O O O Si O O O O O O O O Si O O O O O O O O O Si O Si O Si O Si O O O Hf O O Hf O Hf Hf Hf O O Hf Hf O Hf O O O Hf O Hf O O O O O Hf Hf O O Hf O Hf O O O O O O Hf Hf O O Hf O O O O O Hf O Hf O O O Hf O Hf O O O Hf Hf O O Hf O O O O Te O O O O O O Te O O Sm Te O O Sm O Sm Sm O O O Te", "tags": "0111101011101010110111000111001100110100100001010011111111011110001000012122112121212112222112111121222122111121111221221211222222122112121121211111111111111111111111", "positions_angstrom": [[6.169, 8.598, 8.584], [9.498, 1.342, 12.775], [9.684, 3.152, 9.863], [9.814, 0.205, 11.665], [7.502, 6.084, 11.84], [3.147, 6.063, 6.825], [1.822, 7.243, 11.547], [7.966, 6.501, 6.082], [5.285, 8.249, 9.907], [7.578, 8.871, 12.907], [4.876, 3.619, 13.871], [3.481, 0.656, 8.245], [6.076, 5.503, 12.282], [1.668, 5.991, 7.515], [6.217, 9.315, 12.111], [1.436, 3.488, 6.216], [2.755, -0.074, 13.703], [10.246, 2.574, 13.552], [7.749, 8.847, 8.776], [2.232, 9.846, 17.296], [5.021, 1.243, 10.243], [0.939, -0.061, 11.681], [9.06, 3.06, 6.562], [9.16, 4.525, 7.206], [2.323, 1.757, 8.433], [9.868, 4.219, 11.08], [4.828, 4.498, 12.535], [0.898, 6.883, 10.29], [2.502, 4.258, 5.203], [5.231, 5.897, 5.425], [8.717, 7.751, 9.533], [8.474, 4.798, 11.708], [0.892, 1.212, 8.954], [1.892, 6.64, 8.995], [4.852, 8.785, 11.374], [5.095, 0.752, 17.25], [6.396, 6.218, 6.569], [2.491, 0.13, 12.141], [6.425, 4.864, 7.506], [9.197, 1.808, 7.595], [7.822, 7.235, 12.965], [5.918, 7.503, 7.425], [6.14, 3.351, 6.929], [2.119, 2.193, 6.88], [5.834, 2.175, 7.999], [2.945, 2.798, 9.522], [3.899, 4.96, 5.853], [3.55, 9.771, 11.247], [10.445, 3.09, 5.622], [4.702, 3.563, 6.18], [2.492, 7.119, 14.128], [3.008, 1.717, 11.941], [0.193, 5.46, 10.511], [0.152, 3.613, 12.352], [4.316, 7.616, 12.325], [3.934, 2.349, 10.742], [4.81, 3.58, 11.206], [9.295, 0.625, 10.163], [7.493, 2.953, 6.047], [3.38, 5.252, 12.496], [7.672, 6.937, 10.474], [10.203, 8.038, 10.193], [0.427, 0.228, 18.788], [9.209, 6.753, 8.413], [0.376, 6.528, 6.595], [5.028, 0.92, 8.664], [8.868, 9.466, 12.127], [9.854, 1.72, 9.078], [5.696, 10.062, 8.164], [9.309, 6.097, 6.965], [1.32, 4.409, 7.576], [2.941, 6.805, 12.644], [7.722, 9.672, 22.948], [5.823, 0.524, 20.892], [2.469, 1.937, 24.714], [5.973, 3.308, 23.238], [4.162, 0.665, 15.948], [7.731, 6.723, 16.268], [4.224, 5.892, 24.341], [2.468, 0.562, 20.521], [2.472, 3.307, 23.241], [5.992, 9.582, 19.532], [9.472, 8.558, 23.241], [6.013, 3.033, 21.035], [5.975, 4.746, 24.765], [9.286, 9.577, 19.494], [0.747, 6.865, 20.627], [7.721, 7.146, 22.757], [0.724, 5.893, 24.341], [0.72, 7.145, 22.757], [9.472, 7.188, 24.714], [2.396, 8.335, 21.098], [2.496, 9.512, 19.308], [5.974, 9.997, 24.764], [0.44, 7.126, 17.181], [5.972, 8.286, 21.141], [7.978, 5.558, 19.012], [8.736, 1.236, 16.598], [2.469, 7.187, 24.716], [9.513, 9.011, 17.417], [2.472, 8.557, 23.242], [7.724, 5.893, 24.34], [4.217, 7.145, 22.758], [5.797, 5.844, 20.404], [0.722, 0.644, 24.339], [0.722, 9.671, 22.951], [0.727, 1.744, 20.609], [9.549, 5.729, 20.99], [7.582, 8.242, 19.136], [0.585, 3.028, 19.056], [0.718, 1.895, 22.755], [7.469, 9.327, 14.455], [6.03, 2.097, 17.135], [7.675, 6.803, 20.568], [9.477, 4.294, 19.521], [9.472, 9.996, 24.764], [4.216, 1.895, 22.755], [7.702, 1.701, 20.672], [0.724, 4.422, 22.952], [2.473, 9.996, 24.765], [9.551, 0.54, 20.898], [5.97, 1.938, 24.71], [2.575, 5.875, 20.343], [4.218, 6.993, 20.694], [2.475, 4.745, 24.766], [4.223, 0.644, 24.339], [9.47, 1.938, 24.71], [4.223, 4.422, 22.951], [5.97, 7.188, 24.713], [9.473, 3.309, 23.239], [8.017, 2.92, 19.123], [7.723, 0.645, 24.337], [4.222, 9.671, 22.951], [9.503, 8.25, 21.009], [9.512, 3.054, 21.16], [5.972, 8.559, 23.24], [4.207, 1.875, 20.613], [7.718, 1.897, 22.754], [2.84, 3.932, 16.213], [6.825, 8.472, 16.113], [9.474, 4.747, 24.764], [4.212, 8.396, 19.19], [7.723, 4.424, 22.949], [0.896, 8.158, 19.008], [0.358, -0.202, 16.773], [4.576, 5.454, 17.631], [0.762, 8.611, 15.749], [6.096, 9.928, 17.309], [2.353, 6.602, 16.853], [5.092, 7.887, 15.655], [4.402, 0.497, 18.725], [8.488, 5.324, 15.231], [7.584, 4.04, 16.396], [0.374, 5.724, 18.757], [3.104, 8.933, 15.33], [3.761, 5.582, 15.965], [4.17, 3.077, 19.063], [1.037, 2.165, 14.362], [6.15, 4.167, 18.76], [7.679, 0.232, 19.264], [3.207, 2.227, 14.588], [2.404, 4.305, 18.689], [9.083, 3.22, 14.528], [2.426, 3.014, 21.109], [10.106, 5.604, 16.1], [7.524, 2.175, 15.664]]}, "notes_on_the_results": {"known_limit": "Where our DFT code holds a lanthanide's 4f shell in the core, it uses pslibrary's PAW files with an added f projector. That projector was set by agreement with VASP, so a repeat in VASP isn't wholly independent. "}, "run_times": ["melt and quench of 2 cells with the learned potential PET-MAD, 64 runs (166 atoms): 2,149 to 7,914 s each on 4 vCPUs (AMD EPYC, Intel Xeon).", "r²SCAN relaxation in our DFT code, 128 runs (166 atoms): 129 to 959 s each on 16 vCPUs (AMD EPYC, Intel Xeon).", "HSE06 single point in our DFT code, 4 runs (166 atoms): 522 to 1,186 s each on 16 vCPUs (AMD EPYC, Intel Xeon)."]}